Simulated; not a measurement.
{"material": "amorphous SiO₂/largely crystalline HfO₂ with an oxide layer of 75% Ba and 25% W", "family": "dipole layers between amorphous silica and largely crystalline hafnia", "design": {"dopant": "W", "codopant": "Ba", "share": 75}, "added_cations_1e14_per_cm2": {"Ba": 5.44, "W": 1.81}, "method": "Learned potentials made this structure. NEP89 quenched the two films, and PET-MAD relaxed them, and then, with every mass set to 25 u, melted the middle of the stack at 5000 K, held it at 3200 K for 4.5 ps, cooled it to 1400 K in 9 ps and then to 100 K, and relaxed it. r²SCAN at 500 eV (PAW, Γ point, dipole correction) then relaxed it for up to 12 steps, towards 0.12 eV/Å. Atoms tagged 0 stayed where the potentials put them, and those tagged 2 moved as one body. The undoped stacks' and crystalline oxides' values were calculated beforehand in the DFT code, with the same PAW files. A threshold shift is the vacuum step of a blank, which is the same stack with a layer of HfO₂, less this stack's.", "check_against_measurements": "This method missed its check: for six elements, differences between mean shifts were 0.32 V off, where 0.25 was allowed and predicting no change gives 0.44. That supports a large change's direction, and not its size. The other quantities are unchecked. No measured shift was compared for Ba. No measured shift was compared for W.", "limits": "There is no silicon channel, gate metal or fixed charge, and the layer was put at the interface by hand. The potentials have no explicit long-range electrostatics. PET-MAD's energies favour large dipoles more than r²SCAN's do, so it probably exaggerates differences between layers. The slab's free faces can set its gap. The melt's height is fixed by an assumed volume for each oxide, which the added thickness mostly repeats.", "note": "This is one small glass. Its step scatters from glass to glass by 0.6 to 1.2 V, depending on the layer, so only the mean of many is a prediction. A state's shares are as the DFT code divides it among the atoms, and another division would give other shares.", "zero_of_the_shifts": "The blank only adds HfO₂ to HfO₂, which should shift nothing, yet its vacuum step lies 0.26 ± 0.05 V from that of the stack with no layer, for an unknown cause. So the zero of these shifts is unsure by about that much, and those from the blank were mostly more negative than the measured ones.", "threshold_shift_of_all_cells_V": {"mean": -1.109, "standard_error": 0.077, "cells": 126, "mean_from_the_stack_with_no_layer": -0.844}, "r2SCAN": {"vacuum_step_hafnia_less_silica_eV": 0.854, "slab_gap_eV": 3.162, "highest_filled_state_shares": {"Si": 0.0, "O": 0.96, "Hf": 0.04, "Ba": 0.0, "W": 0.0}, "lowest_empty_state_shares": {"Si": 0.24, "O": 0.63, "Hf": 0.01, "Ba": 0.02, "W": 0.1}, "threshold_shift_V": -2.876, "largest_force_left_eV_per_angstrom": 0.338, "dopants": {"Ba": {"effective_coordination_number": 5.78, "oxygen_bond_angstrom": 2.708, "share_of_its_oxygens_on_Si": 0.5, "share_of_its_oxygens_on_Hf": 0.43}, "W": {"effective_coordination_number": 4.23, "oxygen_bond_angstrom": 1.825, "share_of_its_oxygens_on_Si": 0.11, "share_of_its_oxygens_on_Hf": 0.56}}, "Si_O_Si_bridges": 44, "oxygens_on_one_Si": 8, "O_O_bonds": 0}, "structure_from_the_learned_potentials": {"cell_angstrom": [10.5, 10.5, 30.0], "elements": "Si O Si O Si O Si Si O O O Si O Si O O O Si O O O O Si O Si O O O O Si O O O O O O Si Si Si Si Si O O O O O Si O O O O O O O O O Si O O O Si Si O O O Si O Si O O Si Si O O Hf Hf O O Hf O Hf O O O O Hf Hf O Hf O Hf O O Hf O O O O O Hf O Hf O O O O Hf O O O O Hf O O Hf O O Hf Hf O O Hf O Hf Hf O Hf O O O Hf O O O Hf O O O O O O Hf Hf O O O Ba O W O Ba Ba O O O Ba O O Ba Ba O W O O", "tags": "01010000111111011111110110011001001011101000011110000010000101001101001012122112212112211222111221112121111122121111221112221212122122122212122211111111111111111111", "positions_angstrom": [[3.743, 9.258, 7.347], [2.402, 1.132, 12.789], [0.996, 9.025, 6.506], [4.476, 1.174, 10.698], [5.669, 6.847, 7.513], [3.729, 0.395, 7.561], [1.188, 6.043, 6.186], [9.689, 3.949, 5.955], [4.258, 1.148, 15.84], [2.34, 8.124, 13.15], [0.921, 2.682, 15.321], [8.712, 1.24, 9.34], [1.509, 7.848, 10.545], [9.849, 3.355, 10.97], [6.398, 7.084, 8.938], [4.867, 7.054, 13.188], [8.757, 3.92, 12.112], [5.709, 5.966, 14.179], [0.077, 4.508, 10.051], [8.929, 0.03, 10.368], [6.827, 6.764, 15.076], [0.395, 2.253, 11.531], [3.985, 4.706, 6.308], [8.223, 9.427, 12.663], [1.194, 0.78, 11.842], [5.349, 4.508, 5.382], [6.988, 3.467, 7.216], [8.772, 2.67, 10.018], [10.32, 7.786, 12.611], [10.188, 5.199, 8.621], [9.614, 4.097, 7.582], [8.201, 8.051, 10.492], [8.946, 6.193, 8.905], [3.477, 3.138, 6.546], [1.758, 5.811, 12.103], [4.702, 2.614, 8.628], [5.112, 0.038, 11.618], [3.943, 8.432, 13.286], [4.786, 2.72, 10.294], [4.295, 1.884, 7.243], [7.147, 4.314, 11.773], [2.595, 9.152, 6.198], [4.532, 5.652, 7.558], [8.241, 4.316, 5.25], [0.747, 9.041, 8.116], [3.744, 3.775, 10.854], [1.306, 7.32, 12.156], [4.174, 9.374, 14.538], [6.419, 9.99, 10.828], [8.18, 1.117, 6.211], [0.695, 7.567, 5.839], [9.844, 1.242, 8.221], [0.072, 10.287, 6.018], [0.232, 5.026, 5.369], [1.51, 10.438, 10.397], [2.716, 5.594, 5.783], [6.854, 4.629, 6.064], [5.634, 1.477, 6.431], [7.288, 1.22, 8.622], [6.259, 3.178, 11.003], [9.772, 1.103, 6.569], [7.908, 9.503, 11.091], [5.046, 8.304, 7.011], [3.22, 8.6, 8.74], [7.181, 5.602, 10.794], [7.728, 6.713, 9.788], [6.85, 6.189, 6.574], [1.707, 9.075, 9.485], [0.929, 5.877, 7.797], [10.278, 2.436, 5.771], [9.708, 9.146, 13.274], [7.044, 1.832, 7.126], [4.96, 10.215, 19.036], [3.094, 3.044, 22.738], [6.061, 9.976, 20.653], [1.845, 6.536, 24.324], [5.948, 4.79, 24.748], [1.788, 5.026, 17.169], [1.102, 10.012, 20.478], [0.698, 4.787, 24.75], [1.845, 3.038, 24.324], [2.184, 10.317, 18.817], [8.343, 3.038, 22.738], [5.148, 2.719, 19.064], [2.266, 1.431, 20.728], [9.757, 8.286, 23.22], [7.095, 3.039, 24.324], [9.361, 7.169, 17.053], [1.306, 3.17, 21.015], [0.7, 8.287, 24.744], [4.507, 8.29, 23.22], [5.622, 10.04, 22.934], [2.142, 8.244, 20.484], [1.172, 6.592, 20.884], [10.234, 1.321, 21.107], [0.7, 1.289, 24.747], [8.342, 6.541, 22.737], [5.212, 6.469, 18.91], [9.511, 9.047, 14.861], [3.644, 1.253, 19.245], [3.141, 4.792, 24.696], [6.18, 6.651, 20.53], [0.371, 6.535, 22.934], [2.227, 4.858, 20.608], [9.78, 1.73, 17.424], [8.031, 3.302, 19.536], [7.96, 8.248, 15.977], [7.39, 8.48, 20.399], [0.373, 3.039, 22.934], [3.091, 10.038, 22.736], [7.994, 6.218, 19.538], [9.758, 4.786, 23.221], [0.196, 6.529, 19.085], [7.757, 8.884, 17.782], [0.878, 3.033, 17.264], [9.968, 9.976, 19.228], [8.392, 1.292, 24.696], [1.844, 10.037, 24.321], [9.205, 1.449, 19.333], [0.233, 3.11, 19.325], [4.946, 1.284, 21.158], [9.758, 1.289, 23.22], [5.949, 1.288, 24.749], [7.093, 6.539, 24.323], [6.304, 2.855, 20.605], [3.142, 8.289, 24.694], [8.981, 8.106, 19.198], [3.142, 1.29, 24.689], [4.96, 8.254, 21.144], [8.389, 4.79, 24.692], [4.507, 4.79, 23.221], [10.172, 4.814, 21.171], [8.393, 8.289, 24.696], [8.342, 10.04, 22.739], [9.348, 4.806, 19.276], [5.621, 3.039, 22.936], [3.092, 6.539, 22.737], [5.95, 8.291, 24.747], [5.708, 4.735, 21.118], [0.369, 10.038, 22.934], [0.188, 5.788, 14.985], [4.51, 1.289, 23.218], [7.096, 10.039, 24.325], [5.621, 6.541, 22.933], [1.535, 7.72, 16.525], [6.752, 1.936, 15.103], [3.559, 8.218, 18.273], [0.16, 10.39, 12.802], [0.501, 6.277, 16.632], [5.536, 0.711, 13.026], [1.772, 0.058, 15.322], [3.766, 6.173, 10.414], [7.407, 0.962, 20.193], [6.616, 9.735, 15.524], [4.239, 9.194, 11.847], [2.584, 3.761, 13.515], [10.147, 8.19, 21.101], [4.642, 5.082, 14.95], [8.859, 3.5, 15.063], [4.4, 4.496, 17.475], [9.792, 4.571, 17.289], [5.635, 0.59, 14.896], [6.548, 4.884, 13.168], [2.661, 2.407, 17.898]]}, "structure_after_r2SCAN": {"cell_angstrom": [10.5, 10.5, 30.0], "elements": "Si O Si O Si O Si Si O O O Si O Si O O O Si O O O O Si O Si O O O O Si O O O O O O Si Si Si Si Si O O O O O Si O O O O O O O O O Si O O O Si Si O O O Si O Si O O Si Si O O Hf Hf O O Hf O Hf O O O O Hf Hf O Hf O Hf O O Hf O O O O O Hf O Hf O O O O Hf O O O O Hf O O Hf O O Hf Hf O O Hf O Hf Hf O Hf O O O Hf O O O Hf O O O O O O Hf Hf O O O Ba O W O Ba Ba O O O Ba O O Ba Ba O W O O", "tags": "01010000111111011111110110011001001011101000011110000010000101001101001012122112212112211222111221112121111122121111221112221212122122122212122211111111111111111111", "positions_angstrom": [[3.743, 9.258, 7.347], [2.704, 1.049, 12.516], [0.996, 9.025, 6.506], [4.555, 1.044, 10.604], [5.669, 6.847, 7.513], [3.729, 0.395, 7.561], [1.188, 6.043, 6.186], [9.689, 3.949, 5.955], [4.464, 0.407, 16.272], [2.386, 7.932, 13.097], [1.419, 1.989, 15.017], [8.714, 1.066, 9.331], [1.542, 7.816, 10.488], [9.915, 3.258, 11.005], [6.398, 7.084, 8.938], [4.9, 6.861, 12.956], [8.791, 3.859, 12.081], [5.738, 5.825, 14.015], [0.036, 4.404, 10.002], [8.893, -0.315, 10.127], [6.874, 6.652, 14.824], [0.523, 2.242, 11.622], [3.985, 4.706, 6.308], [8.402, 9.506, 12.638], [1.368, 0.744, 11.788], [5.349, 4.508, 5.382], [6.988, 3.467, 7.216], [8.864, 2.37, 10.203], [10.374, 7.702, 12.486], [10.188, 5.199, 8.621], [9.614, 4.097, 7.582], [8.039, 7.803, 10.759], [8.946, 6.193, 8.905], [3.477, 3.138, 6.546], [1.786, 5.691, 11.896], [4.702, 2.614, 8.628], [5.054, -0.036, 11.67], [3.991, 8.226, 13.18], [4.854, 2.602, 10.294], [4.295, 1.884, 7.243], [7.179, 4.138, 11.702], [2.595, 9.152, 6.198], [4.532, 5.652, 7.558], [8.241, 4.316, 5.25], [0.747, 9.041, 8.116], [3.869, 3.689, 10.889], [1.351, 7.193, 12.05], [4.333, 9.022, 14.506], [6.434, 9.936, 10.962], [8.18, 1.117, 6.211], [0.695, 7.567, 5.839], [9.844, 1.242, 8.221], [0.072, 10.287, 6.018], [0.232, 5.026, 5.369], [1.515, 10.439, 10.304], [2.716, 5.594, 5.783], [6.854, 4.629, 6.064], [5.634, 1.477, 6.431], [7.288, 1.22, 8.622], [6.352, 2.933, 10.979], [9.772, 1.103, 6.569], [7.896, 9.362, 11.119], [5.046, 8.304, 7.011], [3.22, 8.6, 8.74], [7.122, 5.328, 10.597], [7.684, 6.588, 9.807], [6.85, 6.189, 6.574], [1.725, 9.056, 9.466], [0.929, 5.877, 7.797], [10.278, 2.436, 5.771], [9.885, 9.095, 13.164], [7.044, 1.832, 7.126], [5.491, 9.312, 18.399], [3.697, 2.178, 22.075], [6.587, 9.097, 20.013], [2.448, 5.67, 23.661], [6.552, 3.925, 24.085], [2.182, 4.393, 16.584], [1.677, 9.133, 19.804], [1.302, 3.921, 24.088], [2.449, 2.173, 23.661], [2.69, 9.518, 18.074], [8.947, 2.172, 22.076], [5.723, 1.808, 18.4], [2.831, 0.43, 20.148], [10.36, 7.42, 22.557], [7.699, 2.173, 23.662], [9.606, 6.551, 16.526], [1.937, 2.223, 20.259], [1.304, 7.421, 24.082], [5.111, 7.425, 22.557], [6.226, 9.174, 22.272], [2.676, 7.354, 19.682], [1.734, 5.717, 20.21], [10.805, 0.413, 20.445], [1.304, 0.423, 24.084], [8.946, 5.676, 22.075], [5.725, 5.738, 18.293], [9.73, 8.904, 14.745], [4.22, 0.384, 18.591], [3.745, 3.926, 24.033], [6.64, 5.817, 19.958], [0.974, 5.669, 22.272], [2.753, 4.002, 19.903], [10.265, 0.933, 16.832], [8.455, 2.448, 18.902], [8.238, 7.855, 15.737], [7.931, 7.584, 20.01], [0.976, 2.173, 22.271], [3.695, 9.172, 22.074], [8.417, 5.421, 18.947], [10.361, 3.921, 22.558], [0.591, 5.708, 18.428], [8.11, 8.365, 17.544], [1.343, 2.486, 16.883], [10.533, 9.131, 18.54], [8.996, 0.426, 24.033], [2.447, 9.171, 23.658], [9.685, 0.574, 18.766], [0.534, 2.271, 18.805], [5.452, 0.403, 20.479], [10.361, 0.423, 22.558], [6.553, 0.423, 24.087], [7.697, 5.674, 23.66], [6.798, 1.978, 19.993], [3.746, 7.423, 24.032], [9.455, 7.305, 18.741], [3.745, 0.425, 24.026], [5.45, 7.419, 20.501], [8.993, 3.924, 24.03], [5.111, 3.924, 22.558], [10.721, 4.046, 20.527], [8.996, 7.424, 24.033], [8.945, 9.174, 22.076], [9.72, 3.981, 18.785], [6.225, 2.173, 22.273], [3.696, 5.673, 22.075], [6.554, 7.426, 24.084], [6.132, 3.87, 20.439], [0.972, 9.172, 22.272], [0.487, 5.114, 14.541], [5.113, 0.423, 22.556], [7.699, 9.173, 23.662], [6.225, 5.675, 22.27], [1.767, 7.076, 16.084], [6.602, 1.693, 15.21], [4.169, 7.42, 17.378], [0.35, 10.333, 12.74], [0.782, 5.607, 16.198], [5.437, 0.551, 13.129], [1.726, -0.704, 15.668], [3.842, 6.072, 10.394], [7.934, 0.115, 19.665], [6.918, 9.488, 15.336], [4.219, 9.077, 11.792], [2.688, 3.624, 13.417], [10.724, 7.368, 20.442], [4.657, 5.061, 14.875], [9.245, 2.274, 14.832], [4.824, 3.745, 17.147], [10.167, 3.823, 16.783], [5.683, 0.197, 14.987], [6.488, 4.709, 13.028], [2.946, 1.948, 17.963]]}, "run_times": ["melt and quench of 2 cells with the learned potential PET-MAD, 64 runs (164 atoms): 1,806 to 5,911 s each on 4 vCPUs (AMD EPYC, Intel Xeon).", "r²SCAN relaxation, 127 runs (164 atoms): 127 to 850 s each on 16 vCPUs (AMD EPYC, Intel Xeon).", "HSE06 single point, 4 runs (164 atoms): 457 to 719 s each on 16 vCPUs (AMD EPYC)."]}